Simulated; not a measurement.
{"formula": "NaTl2VBr6", "space_group": "R-3", "property": "relaxed structure and formation energy", "method": {"name": "r²SCAN+U+rVV10 (U = 1 eV on V)", "program": "our DFT code", "known_error": "On oxides and halides with a U in our tests, it missed measured formation enthalpies by 0.03 eV per atom and volumes by 2% on average. Its competing phases and elements may have used any of our builds. Put on one zero, their energies agreed within 0.13 meV per atom in nine of ten, but about one magnetic run in fifty ended in another state."}, "notes": ["A learned potential took the relaxation's first steps, and DFT finished it. No distortion of lower symmetry was looked for, except any that an order of spins or orbitals brings, so the crystal may be unstable against one.", "The values with spin–orbit coupling rest on a further run, with no atom moved and the spins started along c. All the others leave it out. In our tests on six compounds, our DFT code and VASP differed by 0.01 eV per atom on average in the coupling's effect on the formation energy.", "The hull is built from a list of measured and predicted phases of these elements, in the same method. Most of those were relaxed by a learned potential and then loosely by DFT, which in a few left the potential's cell as it was.", "The energies of the metals with a U, and of O₂, F₂ and Cl₂, each have a shift that is fitted to measured formation enthalpies.", "Through its 6 Br, Na shares faces with 2 Tl, edges with 6 Tl, and corners with 6 V. Through its 9 Br, Tl shares faces with 1 Na and 1 V, edges with 3 Na, 6 Tl and 3 V, and corners with 6 Tl. Through its 6 Br, V shares faces with 2 Tl, edges with 6 Tl, and corners with 6 Na.", "The formation energy is relative to bcc Na, hcp Tl, V's fitted energy and solid Br₂.", "Our list of phases has no other structure of this formula, so none was compared.", "In our tests on five chlorides and bromides, the gap in r²SCAN with a U was up to 1.5 eV too narrow.", "r²SCAN+U+rVV10 can choose the wrong magnetic order, or give one to a crystal that really has none."], "caution": "Some of these results are doubtful; see the notes after them.", "structure": {"cell": {"a": 7.659, "c": 17.471}, "sites": [["Na", "3a", 0, 0, 0], ["Tl", "6c", 0, 0, 0.2549], ["V", "3b", 0, 0, 0.5], ["Br", "18f", 0.0283, 0.4441, 0.2494]], "relaxed_in": "r²SCAN+U+rVV10 (U = 1 eV on V)", "before_relaxation": {"source": "a calculated one from the Alexandria database", "space_group": "R-3", "cell": {"a": 7.823, "c": 18.011}, "sites": [["Na", "3a", 0, 0, 0], ["Tl", "6c", 0, 0, 0.2658], ["V", "3b", 0, 0, 0.5], ["Br", "18f", 0.0359, 0.4447, 0.2484]]}}, "values": {"formation_energy_eV_per_atom": -1.15, "energy_above_hull_meV_per_atom": 18, "band_gap_eV": 1.2, "gap_is_direct": false, "least_direct_gap_eV": 1.32, "density_g_per_cm3": 5.4, "volume_Å3_per_atom": 29.59, "magnetic_order": "ferromagnetic", "kind_of_order_is_decided_in_this_method": false, "net_moment_μB_per_formula_unit": 2.0, "formation_energy_with_spin_orbit_eV_per_atom": -1.111, "band_gap_with_spin_orbit_eV": 1.18, "dimensions_of_bonding": 3, "is_polar": false, "nearest_neighbours_Å": {"V–Br": 2.54, "Na–Br": 2.86, "Tl–Br": 3.3}, "neighbours": {"Na": "6 Br at 2.86 Å [NaBr₆ octahedron, angles 84 to 96°]", "Tl": "9 Br (3 at 3.30, 3 at 3.53 and 3 at 3.87 Å) [3 more Br at 4.37 Å]", "V": "6 Br at 2.54 Å [VBr₆ octahedron]", "Br": "1 V at 2.54 Å, 1 Na at 2.86 Å and 3 Tl (1 at 3.30, 1 at 3.53 and 1 at 3.87 Å)"}, "lowest_mixture_of_other_formulas": [{"formula": "Tl3V2Br9", "space_group": "P6_3/mmc", "share_of_atoms": 0.7, "formation_energy_eV_per_atom": -1.018, "structure_is_by_analogy": true}, {"formula": "NaBr", "space_group": "Fm-3m", "share_of_atoms": 0.2, "formation_energy_eV_per_atom": -1.8, "structure_is_from": "the Materials Project"}, {"formula": "TlBr", "space_group": "Pm-3m", "share_of_atoms": 0.1, "formation_energy_eV_per_atom": -0.954, "structure_is_from": "the Materials Project"}], "energy_above_that_mixture_meV_per_atom": 18}, "notes_on_the_results": {"notes": ["The magnetic order is undecided, since the lowest states are too close to rank with confidence. The spins lie 7.3 Å or more apart and hardly couple, so they would be paramagnetic at all but the lowest temperatures.", "The gap depends on the order: in r²SCAN+U+rVV10 and on the same k-points, another state, with opposed spins and no net moment, has a gap that is 0.15 eV wider.", "Occupations of the d shells' natural orbitals, out of 1 for each spin, with U = 1 eV on V: V, majority 0.99 × 2, 0.31 × 2, 0.15 and minority 0.24 × 2, 0.09, 0.06 × 2.", "The electrons with a U may settle in several states, and this is the lowest that a search found in this cell.", "The band gap is indirect, from the zone-boundary point k = (0.5, 0, 0.5) to Γ. Both edges of the gap belong to the majority spin. The least direct gap within one spin lies at the zone-boundary point k = (0.5, 0, 0.5). Here k is in the reciprocal axes of the conventional cell."]}, "run_times": {"relaxation_and_ground_state": ["The learned potential PET-OMat, first guess at the structure, which DFT may not use (10 atoms): 8 s on 4 vCPUs (AMD EPYC).", "Our DFT code, r²SCAN+U+rVV10 single point, 8 runs: from 8 s (10 atoms, 3×3×3 k-mesh, light settings) to 22 s (10 atoms, 3×3×3 k-mesh, spin-polarised) on 4 vCPUs (Intel Xeon), summing to 1.8 min.", "Our DFT code, r²SCAN+U+rVV10 single point, 2 runs (20 atoms, 16 k-points, spin-polarised, light settings): 10 to 11 s each on 16 vCPUs (Intel Xeon).", "Our DFT code, r²SCAN+U+rVV10 search for the lowest filling of the orbitals, 2 runs (10 atoms, 2×2×2 k-mesh, spin-polarised, light settings): 16 s to 7.4 min each on 4 vCPUs (Intel Xeon).", "Our DFT code, r²SCAN+U+rVV10 relaxation, 4 runs (spin-polarised): from 10 s (10 atoms, 5×5×5 k-mesh, 2 steps) to 28 s (20 atoms, 81 k-points, 2 steps) on 16 vCPUs (Intel Xeon), summing to 71 s.", "Our DFT code, r²SCAN+U+rVV10 single point with band energies, 2 runs (10 atoms, 162 k-points, spin-polarised): 14 s (bands at 10 k-points) and 15 s (bands at 42 k-points) on 16 vCPUs (Intel Xeon).", "Our DFT code, r²SCAN+U+rVV10 single point with band energies (10 atoms, 3×3×3 k-mesh, bands at 12 k-points, spin-polarised): 27 s on 4 vCPUs (Intel Xeon).", "Our DFT code, r²SCAN+U+rVV10+SOC single point with band energies (10 atoms, 3×3×3 k-mesh, bands at 12 k-points): 12 s on 16 vCPUs (Intel Xeon).", "Together these used 76 vCPU-minutes."]}}